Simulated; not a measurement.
{"formula": "Cu3RhF8", "space_group": "C222", "property": "magnetic moments under pressure", "method": {"name": "r²SCAN, from cells of slightly less and more volume with the shape and atoms relaxed, at 0 K", "program": "dft", "known_error": "In our tests of r²SCAN on three strongly magnetic metals, the net moment's fall with pressure was within 12% of the measured one in two of them, but three times too small in YFe₂, and in 29 crystals whose d ln m/d ln V was 1 or more, another meta-GGA found no magnetic order in half, and typically differed by a factor of two in the rest."}, "notes": ["The remaining notes are on the crystal's structure and ground state.", "Without a U, r²SCAN can turn an insulating oxide or halide with moments into a metal.", "r²SCAN can give a metal moments that are too large, or that the real one lacks, and can choose the wrong order."], "caution": "Some of these results are doubtful; see the notes after them.", "structure": {"cell": {"a": 5.348, "b": 9.574, "c": 6.118}, "sites": [["Cu", "2a", 0, 0, 0], ["Cu", "4k", 0.25, 0.25, 0.7578], ["Rh", "2d", 0, 0, 0.5], ["F", "4g", 0, 0.2, 0], ["F", "4h", 0, 0.208, 0.5], ["F", "8l", 0.2474, 0.0104, 0.7383]], "relaxed_in": "r²SCAN", "starting_structure": "a calculated one from the Alexandria database"}, "values": {"log_moment_slope_with_log_volume": 0.02, "hydrostatic_bulk_modulus_GPa": 52.9}, "ground_state": {"method": "r²SCAN", "program": "dft", "energy_above_hull_meV_per_atom": 128, "magnetic_order": "ferromagnetic"}, "notes_on_the_results": {"notes": ["With 2% less and more volume (steps of 0.02 in ln V), and the shape and atoms relaxed, in the same magnetic order, the pressure changes by +1.11 and −1.01 GPa, which is a bulk modulus of 52.9 GPa. Each 1% of volume changes a by 0.42%, b by 0.43% and c by 0.15%.", "The integral of the spin density's size, which is 0.18 μB per atom, changes by −0.04% when squeezed and by +0.03% when stretched, so d ln m/d ln V is 0.02. The net moment doesn't change.", "Its elastic constants didn't settle whether the structure is mechanically stable, and these results are for it with its symmetry kept."]}, "run_times": {"this_property": ["r²SCAN relaxation in a fixed cell, 8 runs (12 atoms, 576 k-points, spin-polarised): from 38 s (2 steps) to 64 s (5 steps) on 16 vCPUs (AMD EPYC), summing to 6.4 min."]}}